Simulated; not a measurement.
{"formula": "VCo3", "space_group": "P6_3/mmc", "property": "relaxed structure and ground state", "method": {"name": "r²SCAN+D3", "program": "dft", "in_general": "The crystal is relaxed with density functional theory in a plane-wave PAW code, using r²SCAN+D3, with spin. That is r²SCAN, a meta-GGA functional, with the D3(BJ) correction for dispersion forces. DFT starts from a learned potential's guess (PET-MAD or PET-OMat) where that lies near the starting structure, and from the starting structure too where the guess goes far. A few collinear magnetic orders are tried wherever a moment survives, and the relaxation keeps the starting symmetry unless such an order lowers it. All this is at 0 K, for perfectly ordered crystals, without zero-point energy, spin–orbit coupling or a Hubbard U. D3 adds an attraction between pairs of atoms, whose strength goes by their elements and their numbers of neighbours. It is used with Becke–Johnson damping and without its three-body term. D4 has one, but its pair terms differ too, since they depend on charges and have other fitted numbers. In the binding between layers, chains or molecules, that difference outweighed the triples in about half of 38 crystals that we compared. For some elements the pairs' strength can change abruptly with the number of neighbours, which put steps of up to 75 meV per atom in the energies of their measured crystals as we scaled the cells. Such steps turned up with Cr, Mn, Fe, Co, Ni, Ge, Mo, Tc, Ru, Pd, In, Sn, W, Re, Tl and Pb, though seldom with some of them.", "caveats": ["In our tests, without D3, r²SCAN made most magnetic metals' net moments too large, a few by over half. A weak moment can be several times too large, and even a large one may not be real.", "r²SCAN puts the magnetic metals Cr, Fe and Co too low in energy beside many of their compounds, so one that has been made can seem unstable, most of all where that element is among its competing phases. In our tests, the formation energies of CoSb, Co₂P, Zr₂Co, HfCo₂, FeGe, FeSi and Cr₃Si lay about 0.1 to 0.2 eV per atom above measured ones, but those of Pt's alloys with Cr or Fe (CrPt₃, FePt, FePt₃ and Fe₃Pt) lay about as far below."]}, "notes": ["r²SCAN puts the magnetic metals Cr, Fe and Co too low in energy beside many of their compounds, so one that has been made can seem unstable, most of all where that element is among its competing phases. In our tests, the formation energies of CoSb, Co₂P, Zr₂Co, HfCo₂, FeGe, FeSi and Cr₃Si lay about 0.1 to 0.2 eV per atom above measured ones, but those of Pt's alloys with Cr or Fe (CrPt₃, FePt, FePt₃ and Fe₃Pt) lay about as far below.", "In our tests, without D3, r²SCAN made most magnetic metals' net moments too large, a few by over half. A weak moment can be several times too large, and even a large one may not be real.", "The dispersion term of r²SCAN+D3 can change abruptly with an atom's number of neighbours. As we scaled measured crystals' cells, this put steps of up to 15 meV per atom in the energies of some with Co. We didn't check this crystal or its elements' references for such a step. One could make its cell and energy wrong."], "values": {"volume_Å3_per_atom": 10.68, "density_g_per_cm3": 8.85, "formation_energy_eV_per_atom": -0.053, "band_gap_eV": 0.0, "magnetic_order": "ferrimagnetic", "net_spin_moment_μB_per_formula_unit": 1.88, "largest_atomic_spin_moment_μB": 1.17}, "structure": {"cell": {"a": 4.951, "c": 12.072}, "sites": [["V", "2b", 0, 0, 0.25], ["V", "4f", "1/3", "2/3", 0.0889], ["Co", "6h", 0.504, 0.008, 0.25], ["Co", "12k", 0.1665, 0.333, 0.5827]], "relaxed_in": "r²SCAN+D3", "starting_structure": "a calculated one from the Materials Project", "before_relaxation": {"space_group": "P6_3/mmc", "cell": {"a": 4.924, "c": 12.012}, "sites": [["V", "2b", 0, 0, 0.25], ["V", "4f", "1/3", "2/3", 0.089], ["Co", "6h", 0.5047, 0.0094, 0.25], ["Co", "12k", 0.1662, 0.3324, 0.5825]]}}, "notes_on_the_results": {"notes": ["Relaxed VCo₃: space group P6_3/mmc, 24 atoms in the primitive cell, 10.68 Å³ per atom, 8.85 g/cm³", "Neighbours: V1 has 12 Co (6 at 2.47 and 6 at 2.48 Å) [anticuboctahedron]. V2 has 12 Co (3 at 2.43, 6 at 2.48 and 3 at 2.52 Å) [cuboctahedron]. Co1 has 8 Co (2 at 2.42, 4 at 2.47 and 2 at 2.53 Å) and 4 V (2 at 2.43 and 2 at 2.48 Å) [anticuboctahedron]. Co2 has 8 Co (2 at 2.45, 4 at 2.47 and 2 at 2.48 Å) and 4 V (1 at 2.47, 2 at 2.48 and 1 at 2.52 Å) [cuboctahedron]. The shortest V–V distance is 3.46 Å.", "Formation energy: −0.053 eV per atom, from bcc V (space group Im-3m) and ferromagnetic fcc Co (space group Fm-3m; r²SCAN+D3 puts this form 24 meV per atom lower than hcp Co).", "Magnetism: ferrimagnetic, with a net moment of 1.88 μB per formula unit (μ₀M = 0.513 T). Spins are parallel out to 2.42 Å, and opposed in all of the Co1–V2 pairs at 2.43 Å and in none of the Co2–Co2 pairs at 2.45 Å. The moments within atomic spheres, whose radii are about 0.4 of each atom's shortest bond and so grow with it, are V1 −1.14, V2 −1.03, Co1 1.04, Co2 1.17 μB.", "This is the lowest state found from 87 collinear starts. On the structure relaxed from parallel spins, rougher runs with fewer k-points give the states these energies in meV per V or Co atom, by the share of pairs that are opposed: this order (all of Co1–V2 at 2.43 Å, none of Co2–Co2 at 2.45 Å and none of Co1–Co2 at 2.47 Å), 0; all of Co1–V2 at 2.43 Å, half of Co2–Co2 at 2.45 Å and none of Co1–Co2 at 2.47 Å (0.5 to 1.0 μB on V), +12.8; 3/4 of Co1–V2 at 2.43 Å, half of Co2–Co2 at 2.45 Å and 1/4 of Co1–Co2 at 2.47 Å (0.3 to 1.0 μB on only 5/6 of the V), +26. Some spins of a parallel start turned over by themselves, so there is no relaxed parallel state to compare with. The list leaves out further states, from +29 up.", "Band gap (r²SCAN+D3): none, so it is a metal. The density of states at the Fermi level, averaged over about 0.1 eV, is 0.72 per eV per atom. Its spin polarisation is 91%, in favour of the minority spin."]}, "run_times": {"this_calculation": ["r²SCAN+D3 single point (24 atoms, 50 k-points, spin-polarised): 44 s on 4 vCPUs (AMD EPYC).", "r²SCAN+D3 single point, 34 runs (24 atoms, 147 k-points, spin-polarised, light settings): 15 s to 7.7 min each on 16 vCPUs, summing to 80 min.", "r²SCAN+D3 single point, 49 runs (spin-polarised, light settings): from 1.9 min to 17 min (both of those: 24 atoms, 147 k-points) on 32 vCPUs, summing to 4.5 h.", "r²SCAN+D3 relaxation, 2 runs (spin-polarised, 6 steps): 27 s (24 atoms, 192 k-points) and 48 s (48 atoms, 128 k-points) on 16 vCPUs (AMD EPYC).", "r²SCAN+D3 single point (24 atoms, 147 k-points, light settings): 16 s on 4 vCPUs (AMD EPYC).", "r²SCAN+D3 single point, 6 runs (spin-polarised): from 9 s (24 atoms, 196 k-points, light settings) to 86 s (48 atoms, 200 k-points) on 16 vCPUs, summing to 3.3 min.", "r²SCAN+D3 single point, with its SCF unconverged, 34 runs (spin-polarised, light settings): from 2.5 min to 15 min (both of those: 24 atoms, 147 k-points) on 16 vCPUs, summing to 3.4 h.", "r²SCAN+D3 single point with band energies (24 atoms, 400 k-points, bands at 104 k-points, spin-polarised): 73 s on 16 vCPUs (AMD EPYC).", "s-dftd3, D3 dispersion energies at several volumes (24 atoms): 1 s on 4 vCPUs (Intel Xeon).", "Together these used 222 vCPU-hours."]}}